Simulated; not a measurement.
{"formula": "LiGe2O2(AsO4)", "space_group": "C2/c", "property": "orbital make-up of the electronic states", "method": {"name": "r²SCAN, with Löwdin's projections of the states", "program": "our DFT code", "known_error": "In our tests on 61 crystals, our DFT code and VASP agreed within 0.05 eV on a centre and 1 point on a share nine times in ten, but another choice of orbitals often changes a share by 10 to 60% of itself, and typically moves a centre by 0.1 eV, or by 0.3 for an early metal's d and 0.7 for a metal's p."}, "notes": ["Our DFT code projects the states on free atoms' orbitals, made orthogonal by Löwdin's method, and our own script averages over energy, so counts and shares are approximate.", "A shell's centre is the mean energy of the middle 80% of its filled states, over all its element's atoms, and its marks are the means around their 10% and 90% points. Its count includes its share of the bonds, so a formally empty shell has one too.", "What a shell has below the lowest energy that is counted, as in the 2s bands of N, O and F, is left out, so its count can be short.", "Energies are from the valence-band top, and states are counted down to −12 eV, or −17 for Ge 4s and As 4s. A shell may have gaps between its marks, so its centre is a mean and needn't be a level. Weight in a distant band can pull a mark far out, and the centre too.", "The shares of the highest filled and the lowest empty state are means over any states that are degenerate with them. Those within 0.3 eV can differ, since a flatter band nearby can outweigh that state.", "The rest of the states lies in shells that aren't named, such as most elements' outer s, or in no orbital, as between the atoms. Most metals' empty p shells aren't projected on, so their neighbours' counts and shares take in part of that weight.", "The remaining notes are on the crystal's structure and ground state.", "The gap in r²SCAN is typically 20 to 30% too narrow, by our tests."], "structure": {"cell": {"a": 10.077, "b": 8.828, "c": 5.453, "beta": 106.18}, "sites": [["Li", "4e", 0, 0.1033, 0.25], ["Ge", "8f", 0.2135, 0.4006, 0.2289], ["As", "4e", 0, 0.7468, 0.25], ["O", "8f", 0.1032, 0.1085, 0.651], ["O", "8f", 0.1311, 0.2316, 0.1177], ["O", "8f", 0.161, 0.4565, 0.4969]], "relaxed_in": "r²SCAN", "starting_structure": "a calculated one from the Alexandria database"}, "values": {"filled_shells": {"Ge 4s": {"electrons_per_atom": 0.5, "centre_eV": -8.4, "lower_mark_eV": -10.4, "upper_mark_eV": -5.6}, "Ge 4p": {"electrons_per_atom": 1.0, "centre_eV": -5.25, "lower_mark_eV": -7.6, "upper_mark_eV": -3.0}, "As 4s": {"electrons_per_atom": 1.5, "centre_eV": -7.16, "lower_mark_eV": -10.7, "upper_mark_eV": -0.2}, "As 4p": {"electrons_per_atom": 1.6, "centre_eV": -4.41, "lower_mark_eV": -6.7, "upper_mark_eV": -0.4}, "O 2p": {"electrons_per_atom": 5.0, "centre_eV": -3.52, "lower_mark_eV": -7.3, "upper_mark_eV": -1.5}}, "shares_within_0.3_eV_of_the_valence_band_top_percent": {"O 2p": 64, "As 4s": 19, "As 4p": 14, "Ge 4p": 1, "the rest": 2}, "shares_within_0.3_eV_of_the_conduction_band_bottom_percent": {"Ge 4s": 32, "As 4p": 20, "O 2p": 20, "Ge 4p": 3, "As 4s": 1, "the rest": 23}, "shares_of_the_highest_filled_state_percent": {"O 2p": 66, "As 4s": 19, "As 4p": 12, "Ge 4p": 1, "the rest": 2}, "shares_of_the_lowest_empty_state_percent": {"Ge 4s": 29, "As 4p": 28, "O 2p": 20, "Ge 4p": 2, "the rest": 21}}, "ground_state": {"method": "r²SCAN", "program": "our DFT code", "energy_above_hull_meV_per_atom": 49, "magnetic_order": "none"}, "run_times": {"this_property": ["Our DFT code, r²SCAN single point with density of states (20 atoms, 80 k-points, 891-point k-mesh for the density of states): 51 s on 16 vCPUs (Intel Xeon)."]}}